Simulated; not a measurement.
{"formula": "Y3ScPt12", "space_group": "P4/mmm", "property": "plasma frequency and Fermi velocity", "method": {"name": "r²SCAN", "program": "The DFT code and BoltzTraP2 26.3.1", "known_error": "In our tests on 28 metals, its plasma frequencies missed the measured ones by 13% in the median and were mostly too high, most of all in the magnets Fe and FeSn, at 1.7 and 2.6 times the measured."}, "notes": ["BoltzTraP2 interpolated the bands from 3570 irreducible k-points. The sums over the Fermi surface are at 300 K, without spin–orbit coupling. The plasma frequency is Drude's, unscreened. All electrons are taken to have one mean free path λ, which isn't calculated. Correlations that make electrons heavier are left out."], "values": {"plasma_frequency_eV": 4.27, "rms_fermi_velocity_1e5_m_per_s": 3.95, "resistivity_times_mean_free_path_1e-16_ohm_m2": 12.3, "lowest_plasma_frequency_eV": 3.76, "highest_plasma_frequency_eV": 4.51, "resistivity_times_mean_free_path_along_best_axis_1e-16_ohm_m2": 11.1, "resistivity_times_mean_free_path_along_worst_axis_1e-16_ohm_m2": 16.1}, "structure": {"cell": {"a": 4.067, "c": 16.278}, "sites": [["Y", "1a", 0, 0, 0], ["Y", "2g", 0, 0, 0.2534], ["Sc", "1b", 0, 0, 0.5], ["Pt", "1c", 0.5, 0.5, 0], ["Pt", "1d", 0.5, 0.5, 0.5], ["Pt", "2h", 0.5, 0.5, 0.2542], ["Pt", "4i", 0, 0.5, 0.1271], ["Pt", "4i", 0, 0.5, 0.3817]], "relaxed_in": "r²SCAN", "starting_structure": "a calculated one from the Alexandria database"}, "ground_state": {"method": "r²SCAN", "program": "dft", "energy_above_hull_meV_per_atom": 4, "magnetic_order": "none"}, "notes_on_the_results": {"notes": ["The plasma frequency is 4.51 eV in the ab plane and 3.76 along c, with a root mean square of 4.27. On their own k-mesh, these sums have 0.75 states per eV and atom at the Fermi level.", "The resistivity times λ is 11.1 × 10⁻¹⁶ Ω m² in the ab plane and 16.1 along c, with a harmonic mean of 12.3."]}, "run_times": {"this_property": ["r²SCAN single point with band energies, 17 runs (16 atoms, 196 k-points): from 17 s (bands at 40 k-points) to 94 s (bands at 595 k-points) on 16 vCPUs (Intel Xeon), summing to 15 min.", "BoltzTraP2, band interpolation and Boltzmann transport, 5 runs (16 atoms, 12 bands): from 8 s (90 irreducible k-points) to 33 s (1,309 irreducible k-points) on 4 vCPUs (AMD EPYC), summing to 75 s.", "BoltzTraP2, band interpolation and Boltzmann transport (16 atoms, 12 bands, 3,570 irreducible k-points): 70 s on 32 vCPUs (Intel Xeon).", "Together these used 4.6 vCPU-hours."]}}